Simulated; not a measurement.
{"formula": "RbNp2SbS8", "space_group": "Cm", "property": "band gap", "method": {"name": "HSE06, without phonons or spin–orbit coupling", "program": "dft", "known_error": "We have no test on such magnets, and in our tests on four magnetic dioxides of actinides HSE06 missed the measured gap by 0.3 eV on average."}, "notes": ["Spin–orbit coupling, which is left out, splits a partly filled f shell, and may change this gap markedly.", "Coordinates of k are in the reciprocal axes of the conventional cell.", "The remaining notes are on the crystal's structure and ground state.", "A partly filled 5f shell has several states in r²SCAN, and a calculation can end in one that is up to 0.1 eV per atom above the lowest, with another gap and another ranking of the magnetic orders.", "The ground state's moments on neptunium are the spins alone, without the orbital moments that spin–orbit coupling brings. The real moments on neptunium, and their order, may be quite different, or they may vanish.", "r²SCAN puts the filled 5f levels of neptunium too high and the empty ones too low, so the real gap may be much wider than r²SCAN's.", "r²SCAN+rVV10 can choose the wrong magnetic order, or give one to a crystal that really has none."], "caution": "The crystal's structure or ground state is in some doubt; see the notes after the results.", "structure": {"cell": {"a": 7.996, "b": 11.102, "c": 7.177, "beta": 106.41}, "sites": [["Rb", "2a", 0, 0, 0], ["Np", "4b", 0.1296, 0.2519, 0.5304], ["Sb", "2a", 0.456, 0, 0.838], ["S", "2a", 0.1603, 0, 0.6175], ["S", "2a", 0.6445, 0, 0.6212], ["S", "4b", 0.3227, 0.1653, 0.2828], ["S", "4b", 0.3153, 0.3506, 0.2938], ["S", "4b", 0.4467, 0.2396, 0.7956]], "relaxed_in": "r²SCAN+rVV10", "starting_structure": "a guess, made by putting other elements into another crystal's structure, and relaxing or resizing it with learned potentials"}, "values": {"band_gap_eV": 1.94, "gap_type": "direct", "valence_top_at": "zone-boundary point k = (0, 0, 0.5)", "conduction_bottom_at": "zone-boundary point k = (0, 0, 0.5)", "least_direct_gap_eV": 1.94, "band_gap_with_spin_orbit_eV": null}, "ground_state": {"method": "r²SCAN+rVV10", "program": "dft", "energy_above_hull_meV_per_atom": 0, "band_gap_eV": 0.4, "band_gap_with_spin_orbit_eV": 0.35, "magnetic_order": "ferromagnetic", "kind_of_order_is_decided_in_this_method": false}, "notes_on_the_results": {"notes": ["Both edges belong to the majority spin.", "HSE06 with spin–orbit coupling isn't set up here for magnets. The change that the coupling makes in r²SCAN+rVV10 would leave a gap of 1.89 eV, but what it does to this partly filled shell there needn't hold in HSE06.", "The remaining notes are on the crystal's structure and ground state.", "The magnetic order is undecided, since the lowest states are too close to rank with confidence.", "The magnetic order is in doubt, since the runs that ranked the orders may have filled the orbitals differently."]}, "run_times": {"this_property": ["HSE06 single point with band energies, 2 runs (12 atoms, 3×3×3 k-mesh, bands at 5 k-points, spin-polarised): 14 to 19 min each on 16 vCPUs (Intel Xeon).", "PBEsol+U single point, 2 runs (12 atoms, 8 k-points, spin-polarised): 21 to 69 s each on 4 vCPUs (Intel Xeon).", "PBEsol+U search for the lowest filling of the orbitals (12 atoms, 8 k-points, spin-polarised, light settings): 3.9 min on 4 vCPUs (Intel Xeon).", "Together these used 9.1 vCPU-hours."]}}